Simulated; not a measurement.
{"formula": "Li2CaNpCl8", "space_group": "P-1", "property": "relaxed structure and formation energy", "method": {"name": "r²SCAN+U (U = 1 eV on Np)", "program": "dft", "known_error": "On 18 oxides and halides of Np and Pu in our tests, each left out of the fit of its elements' energies, it missed measured formation enthalpies by 0.04 eV per atom on average, but, partly against estimated enthalpies, it put some halides 0.05 to 0.27 too low."}, "notes": ["A learned potential took the relaxation's first steps, and DFT finished it. No distortion of lower symmetry was looked for, except any that an order of spins or orbitals brings, so the crystal may be unstable against one.", "The values with spin–orbit coupling rest on a further run, with no atom moved and the spins started along c. All the others leave it out.", "The hull is built from a list of measured and predicted phases of these elements, in the same method. Most of those were relaxed by a learned potential and then loosely by DFT, which in a few left the potential's cell as it was.", "The energies of the metals with a U, and of O₂, F₂ and Cl₂, each have a shift that is fitted to measured formation enthalpies.", "In our tests on halides, partly against estimated enthalpies, the method favoured trivalent Np too much, by up to 0.25 eV per atom, which bears on the energy above the hull.", "A label such as Cl1 counts that element's sites, in the structure's order.", "The formation energy is relative to bcc Li, fcc Ca, Np's fitted energy and Cl₂'s fitted energy.", "Our list of phases has no other structure of this formula, so none was compared.", "The moments on neptunium are the spins alone, without the orbital moment, which opposes the spin and is usually as large or larger. The real moments on neptunium, and their order, may be quite different, or they may vanish.", "Neptunium has no stable isotope, so this crystal is radioactive.", "The formation energy isn't corrected for spin–orbit coupling.", "In our tests on NpO₂ and PuO₂, the gap in r²SCAN+U was 0.9 to 1.4 eV too narrow (against the measured gaps in McCleskey et al., J. Appl. Phys. 113, 013515, 2013).", "r²SCAN+U can choose the wrong magnetic order, or give one to a crystal that really has none."], "caution": "Some of these results are doubtful; see the notes after them.", "structure": {"cell": {"a": 6.478, "b": 6.612, "c": 8.234, "alpha": 73.76, "beta": 89.72, "gamma": 78.22}, "sites": [["Li", "2i", 0.4534, 0.3637, 0.1743], ["Ca", "1a", 0, 0, 0], ["Np", "1b", 0, 0, 0.5], ["Cl", "2i", 0.1143, 0.2245, 0.6859], ["Cl", "2i", 0.1173, 0.2382, 0.2076], ["Cl", "2i", 0.3703, 0.7504, 0.5526], ["Cl", "2i", 0.3818, 0.7372, 0.0522]], "relaxed_in": "r²SCAN+U (U = 1 eV on Np)", "before_relaxation": {"source": "a calculated one from the Alexandria database", "space_group": "P-1", "cell": {"a": 6.603, "b": 6.864, "c": 8.309, "alpha": 73.87, "beta": 89.5, "gamma": 77.88}, "sites": [["Li", "2i", 0.4544, 0.3621, 0.1736], ["Ca", "1a", 0, 0, 0], ["Np", "1b", 0, 0, 0.5], ["Cl", "2i", 0.1202, 0.2089, 0.6868], ["Cl", "2i", 0.1346, 0.2161, 0.2129], ["Cl", "2i", 0.3551, 0.7432, 0.5594], ["Cl", "2i", 0.367, 0.7262, 0.0511]]}}, "values": {"formation_energy_eV_per_atom": -2.212, "energy_above_hull_meV_per_atom": 24, "band_gap_eV": 2.31, "gap_is_direct": false, "least_direct_gap_eV": 2.36, "density_g_per_cm3": 2.88, "volume_Å3_per_atom": 27.58, "magnetic_order": "ferromagnetic", "kind_of_order_is_decided_in_this_method": false, "net_moment_μB_per_formula_unit": 3.0, "band_gap_with_spin_orbit_eV": 2.27, "dimensions_of_bonding": 3, "is_polar": false, "nearest_neighbours_Å": {"Li–Cl": 2.33, "Np–Cl": 2.58, "Ca–Cl": 2.68}, "neighbours": {"Li": "4 Cl at 2.33 to 2.47 Å [LiCl₄ tetrahedron, angles 98 to 120°]", "Ca": "6 Cl (2 at 2.68, 2 at 2.78 and 2 at 2.83 Å) [CaCl₆ octahedron, angles 79 to 101°]", "Np": "6 Cl (2 at 2.58, 2 at 2.61 and 2 at 2.68 Å) [NpCl₆ octahedron, angles 85 to 95°]", "Cl1": "1 Np at 2.61 Å and 1 Ca at 2.78 Å", "Cl2": "1 Li at 2.47 Å, 1 Np at 2.68 Å and 1 Ca at 2.83 Å", "Cl3": "1 Li at 2.38 Å and 1 Np at 2.58 Å", "Cl4": "2 Li at 2.33 and 2.34 Å (82° apart) and 1 Ca at 2.68 Å"}, "shortest_distances_of_other_pairs_Å": {"Li–Li": 3.06}, "lowest_mixture_of_other_formulas": [{"formula": "Li2NpCl6", "space_group": "P-31m", "share_of_atoms": 0.75, "formation_energy_eV_per_atom": -2.072, "structure_is_by_analogy": true}, {"formula": "CaCl2", "space_group": "Pbcn", "share_of_atoms": 0.25, "formation_energy_eV_per_atom": -2.724, "structure_is_from": "the Materials Project"}], "energy_above_that_mixture_meV_per_atom": 24}, "notes_on_the_results": {"notes": ["The lowest orders that were compared lie within 1 meV per magnetic atom of each other, so in this method the crystal would order only below about 10 K, if at all, unless other pairs of spins couple more strongly.", "Through its 4 Cl, Li shares an edge with 1 Li, and corners with 3 Ca and 2 Np. Through its 6 Cl, Ca shares edges with 2 Np, and corners with 6 Li. Through its 6 Cl, Np shares edges with 2 Ca, and corners with 4 Li.", "The magnetic order is undecided, since the lowest states are too close to rank with confidence.", "Occupations of the f shells' natural orbitals, out of 1 for each spin, with U = 1 eV on Np: Np, majority 1.00 × 3, 0.18, 0.15, 0.11, 0.00 and minority 0.11, 0.10, 0.08, 0.03 × 2, 0.02, 0.00. These 5f orbitals are found without spin–orbit coupling, which would mix them, so the real states are combinations of them.", "The electrons with a U may settle in several states, and this is the lowest that a search found in this cell.", "The band gap is indirect, from the zone-boundary point k = (0, 0.5, 0) to the zone-boundary point k = (0.5, 0, −0.5). Both edges of the gap belong to the majority spin. The least direct gap within one spin lies at the zone-boundary point k = (0, 0.5, 0.5). Here k is in the reciprocal axes of the conventional cell."]}, "run_times": {"relaxation_and_ground_state": ["The learned potential PET-OMat, first guess at the structure, which DFT may not use (12 atoms): 12 s on 4 vCPUs (AMD EPYC).", "r²SCAN+U single point, 12 runs (12 atoms): from 30 s (18 k-points, spin-polarised, light settings) to 4.0 min (36 k-points, spin-polarised) on 4 vCPUs (Intel Xeon), summing to 13 min.", "r²SCAN+U single point, 10 runs (spin-polarised): from 16 s (24 atoms, 12 k-points, light settings) to 1.7 min (12 atoms, 144 k-points) on 16 vCPUs, summing to 7.4 min.", "r²SCAN+U search for the lowest filling of the orbitals, 2 runs (12 atoms, 12 k-points, spin-polarised, light settings): 38 s to 1.7 min each on 4 vCPUs (Intel Xeon).", "r²SCAN+U relaxation (12 atoms, 36 k-points, spin-polarised, 8 steps): 2.4 min on 16 vCPUs (Intel Xeon).", "r²SCAN+U single point with band energies, 4 runs (12 atoms, spin-polarised): from 15 s (18 k-points, bands at 17 k-points) to 96 s (144 k-points, bands at 141 k-points) on 16 vCPUs (Intel Xeon), summing to 4.5 min.", "r²SCAN+U+SOC single point with band energies (12 atoms, 18 k-points, bands at 17 k-points): 1.7 min on 16 vCPUs (Intel Xeon).", "Together these used 5.3 vCPU-hours."]}}